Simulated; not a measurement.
{"formula": "C6H6ClO2PSn", "space_group": "P-1", "property": "effective masses", "method": {"name": "r²SCAN+rVV10 without spin–orbit coupling or phonons, as the bare bands' conductivity masses, averaged over each edge's carriers at 300 K", "program": "The DFT code and BoltzTraP2 26.3.1", "known_error": "We have no test on bands as narrow as its holes', whose masses depend strongly on the functional, and whose real carriers often hop as small polarons, while in our tests the electrons' masses of 12 semiconductors were 8% off HSE06's."}, "notes": ["A carrier's mass is the harmonic mean over directions.", "The distance to the next band is the least at one k-point, among the states within 0.1 eV of the edge.", "A density-of-states mass gives the effective density of states at 300 K, and can lie under the conductivity mass where a band isn't parabolic.", "Coordinates of k are in the reciprocal axes of the conventional cell.", "The remaining notes are on the crystal's structure and ground state.", "The gap in r²SCAN+rVV10 is typically 20 to 30% too narrow, by our tests."], "values": {"electron_mass_mₑ": 2.7, "electron_masses_by_direction_mₑ": {"at 24° from [011]": 1.6, "at 17° from the normal to the bc plane": 3.0, "at 13° from [11−1]": 5.1}, "electron_density_of_states_mass_mₑ": 3.6, "effective_density_of_conduction_states_at_300_K_per_cm3": 1.7e+20, "conduction_bottom_at": "near k = (0.41, −0.59, 0.08)", "distance_to_the_next_conduction_band_eV": 0.18, "hole_mass_mₑ": 8.5, "hole_masses_by_direction_mₑ": {"at 20° from [111]": 6.8, "at 28° from [1−11]": 9.1, "at 15° from [10−1]": 10}, "hole_density_of_states_mass_mₑ": 6.4, "effective_density_of_valence_states_at_300_K_per_cm3": 4.1e+20, "valence_top_at": "zone-boundary point k = (0, 0.5, −0.5)", "distance_to_the_next_valence_band_eV": 0.07}, "structure": {"cell": {"a": 5.451, "b": 8.597, "c": 9.201, "alpha": 102.98, "beta": 95.19, "gamma": 99.39}, "sites": [["Sn", "2i", 0.2194, 0.3175, 0.078], ["H", "2i", 0.1009, 0.6379, 0.5839], ["H", "2i", 0.0899, -0.0146, 0.3751], ["H", "2i", 0.2019, 0.237, 0.5821], ["H", "2i", 0.2085, 0.8927, 0.7873], ["H", "2i", 0.3285, 0.7182, 0.1994], ["H", "2i", 0.398, 0.5753, 0.3992], ["C", "2i", 0.2683, 0.0671, 0.3855], ["C", "2i", 0.2767, 0.7211, 0.5916], ["C", "2i", 0.3356, 0.8632, 0.7056], ["C", "2i", 0.3296, 0.208, 0.5006], ["C", "2i", 0.4361, 0.0311, 0.2823], ["C", "2i", 0.4434, 0.686, 0.4884], ["P", "2i", 0.3542, 0.851, 0.1326], ["O", "2i", 0.0989, 0.8519, 0.0512], ["O", "2i", 0.4289, 0.1552, 0.9597], ["Cl", "2i", 0.2219, 0.4619, 0.8646]], "relaxed_in": "r²SCAN+rVV10", "starting_structure": "a measured one from the Crystallography Open Database"}, "ground_state": {"method": "r²SCAN+rVV10", "program": "dft", "energy_above_hull_meV_per_atom": 126, "magnetic_order": "none"}, "notes_on_the_results": {"notes": ["The remaining notes are on the crystal's structure and ground state.", "Its volume ends 5% smaller than in the measured structure from which it began. The calculation leaves out thermal and zero-point expansion."]}, "run_times": {"this_property": ["r²SCAN+rVV10 single point with band energies, 6 runs (34 atoms, 30 k-points): from 6 s (bands at 1 k-point) to 35 s (bands at 320 k-points) on 16 vCPUs, summing to 2.4 min.", "BoltzTraP2, band interpolation and Boltzmann transport (34 atoms, 6 bands, 607 irreducible k-points): 9 s on 4 vCPUs (AMD EPYC).", "Together these used 40 vCPU-minutes."]}}